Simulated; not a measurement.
{"material": "amorphous Sc₂O₃", "defect": "Mg in place of Sc", "method": "These results are calculated by density functional theory, in the hybrid HSE06 unless a key names another functional. The film is modelled by 6 periodic cells, with no surface, which were chosen from 11 for a low energy and a wide gap. First the learned potential PET-MAD-S 1.6 quenched them from the melt at about 300 K/ps, with springs to keep hot anions from pairing. r²SCAN then aged each by keeping whichever of over 100 local disturbances lowered it, and r²SCAN+rVV10 relaxed it to zero stress. Plain r²SCAN then relaxed its atoms once more. Each site is a random Sc atom of a cell. The film only relaxes about the defect, and isn't melted or annealed with it, so an impurity that was there during growth may be bonded otherwise. Our plane-wave PAW DFT code relaxed each charge at fixed volume and spin, first in r²SCAN (500 eV) from distorted starts and from the neighbouring charges' structures, and then in HSE06 (450 eV) from the best of those, at Γ. Spin–orbit coupling and zero-point motion are left out. Charged cells have Kumagai and Oba's correction, and vertical levels that of Gake et al., both in our own code, with the film's dielectric constants from perturbation theory in r²SCAN, at Γ in one to three of its cells.", "known_error": "In our tests, mostly on vacancies, H and main-group guests in oxides and nitrides, a site's thermodynamic level in HSE06 moved by 0.05 eV in VASP at the same structures (root mean square), by 0.2 in a cell four times as large, and by 0.2 with 60% more starts, which moved a mean of six sites by 0.1. Most hardly moved, and a few by 1 eV or more. Those starts moved HSE06's vertical levels by 0.4 eV, and formation energies in both HSE06 and r²SCAN by 0.2, apart from two sites in Si₃N₄. Where we compared them, HSE06's gaps of such cells lay from about 1.5 eV under measured ones (SiO₂ and AlN) to about 1 over (Nb₂O₅), so whether a level near an edge is in a real film's gap isn't settled.", "check_against_measurements": "In HSE06, eleven vertical levels in amorphous oxides were 0.9 eV from measured absorption, photoemission and detrapping energies (root mean square), which misses our bar of 0.6, though an absorption also has the attraction that these leave out. The error in a change was 1.2 eV, against 2.1 for predicting none. HSE06's thermodynamic levels in two silicate glasses failed against redox potentials in melts: under 80% of pairs were in order, and changes were worse than predicting none. A melt compensates each charge and these cells don't, and the errors follow the defect's charge, by about 1 eV for each unit.", "definitions": "A level is the Fermi level at which two relaxed charges are equal in energy, whatever barrier lies between them. A vertical level keeps the atoms of its first charge, and has no attraction between electron and hole. Each method's edges are its own highest filled and lowest empty levels of the same cell with nothing added. They can be tail states, and they and the film's own traps can lie on the miscoordinated atoms that a fast quench leaves. U is the level at which a charge gains an electron less that at which it loses one. It is given only at sites where every carrier is on or beside the defect, and the spin on the Mg changes in both steps with no bond between anions made or broken, so its mean needn't be the difference of the mean levels. A carrier counts as spread if under about half of it lies in a sphere of 15 atoms' volume. So small a cell can't hold a shallow, hydrogen-like state. A state with no unpaired electron is spin-restricted. Each method has its own state of each charge, which is the lowest that it found, except that one with a spread carrier has to be 0.7 eV lower to count, and one with a carrier trapped elsewhere 0.5 eV. Charges that weren't tried can be lower, as the film itself can trap further carriers. A bond is any contact within 0.45 Å of the covalent radii's sum that no third atom bridges at over 80°. Formation energies have the Fermi level at the method's own valence edge, and exchange atoms with hcp Mg and hcp Sc. They leave out what the glass itself gained, where undoing the defect shows a gain. If the Mg held all the change, its formal valence would be the charge plus 3. An atom's spin or share is that in its Voronoi cell.", "charges_tried": ["0", "−1"], "site": "5 of 6", "place_angstrom": [7.99, 7.82, 5.19], "bonds_of_the_Sc_that_was_there_in_r2scan": "O at 1.98, O at 1.99, O at 2.02, O at 2.05, O at 2.16 Å", "the_host_cells_atoms_by_number_of_bonds_in_r2scan": {"O": {"3": 8, "4": 53, "5": 2}, "Sc": {"5": 11, "6": 26, "7": 5}}, "structure_before_relaxing_made_from_the_r2scan_host": {"lattice_angstrom": [[10.518, -0.123, 0.108], [-0.118, 10.982, 0.083], [0.105, 0.084, 10.846]], "positions_angstrom": {"O1": [6.5, -0.03, 3.46], "O2": [6.84, 2.67, 5.05], "O3": [3.23, 4.29, 2.77], "O4": [3.95, -0.95, 3.33], "O5": [5.04, 7.86, 0.3], "O6": [5.99, 0.11, 6.39], "O7": [1.18, 1.28, 5.27], "O8": [9.23, 2.09, 10.16], "O9": [8.89, 8.97, 6.63], "O10": [5.4, 5.91, -1.46], "O11": [10.9, 10.58, 10.19], "O12": [6.25, -0.32, 0.74], "O13": [9.0, -0.37, 1.39], "O14": [6.27, 8.39, 5.98], "O15": [8.16, 3.49, 7.5], "O16": [5.26, 9.25, 8.31], "O17": [3.16, 1.71, 8.37], "O18": [5.86, 2.42, 2.44], "O19": [6.55, 3.13, 10.33], "O20": [8.63, 0.66, 7.03], "O21": [10.67, 5.75, 2.15], "O22": [0.53, 10.8, 7.45], "O23": [5.48, 3.18, 7.77], "O24": [0.5, 2.74, 8.07], "O25": [7.52, 6.22, 3.82], "O26": [0.6, 2.98, 2.21], "O27": [2.74, 4.35, 7.74], "O28": [1.46, 2.12, 10.8], "O29": [7.48, 7.95, 8.78], "O30": [11.72, 0.1, 1.99], "O31": [9.42, 0.78, 4.06], "O32": [5.35, 4.83, 4.64], "O33": [3.49, 9.95, 0.95], "O34": [5.79, 8.33, 3.07], "O35": [3.35, 1.62, 3.09], "O36": [3.02, 10.1, 9.26], "O37": [5.55, 5.5, 1.45], "O38": [8.7, 8.67, 3.5], "O39": [9.23, 3.96, 4.58], "O40": [8.34, 5.58, 9.3], "O41": [8.46, 2.61, 1.83], "O42": [0.13, 5.57, 7.64], "O43": [3.38, 10.1, 5.92], "O44": [1.27, 3.91, 5.24], "O45": [11.55, 6.57, 4.77], "O46": [8.19, 5.34, 1.13], "O47": [3.52, 7.18, 3.81], "O48": [-0.1, 8.02, 9.47], "O49": [8.73, 6.26, 6.18], "O50": [6.28, 5.56, 6.9], "O51": [2.6, 6.85, 1.38], "O52": [7.87, 8.06, 0.92], "O53": [2.52, 6.78, 9.68], "O54": [5.7, 11.73, 9.17], "O55": [8.25, 10.55, 9.48], "O56": [1.39, 8.05, 7.1], "O57": [3.48, 4.03, 10.62], "O58": [3.83, 2.79, 5.69], "O59": [3.76, 6.68, 6.73], "O60": [0.93, 9.63, 4.45], "O61": [-0.04, 8.36, 1.3], "O62": [3.76, 12.43, 0.53], "O63": [0.44, 4.79, 10.35], "Sc64": [4.93, 9.73, 10.27], "Sc65": [2.27, 8.16, 5.33], "Sc66": [4.77, 0.51, 2.03], "Sc67": [1.0, 6.9, 11.03], "Sc68": [4.08, 6.03, 10.86], "Sc69": [-0.15, 9.83, 2.69], "Sc70": [2.46, 0.13, 4.19], "Sc71": [1.27, 9.39, 8.56], "Sc72": [10.0, 0.84, 8.66], "Sc73": [1.88, 3.52, 9.44], "Sc74": [7.03, 6.83, 10.56], "Sc75": [2.06, 2.59, 6.62], "Sc76": [2.07, 5.88, 3.12], "Sc77": [4.53, 3.13, 3.89], "Sc78": [4.14, 10.96, 7.67], "Sc79": [3.9, 8.4, 2.1], "Sc80": [8.91, 6.89, 2.31], "Sc81": [9.2, 7.08, 8.05], "Sc82": [5.51, 6.31, 3.33], "Sc83": [9.27, 9.21, -0.13], "Sc84": [2.1, 6.3, 7.84], "Sc85": [7.44, 4.71, 5.33], "Sc86": [7.19, 9.55, 2.24], "Sc87": [7.39, 1.07, 10.39], "Sc88": [6.74, 4.52, 8.58], "Sc89": [9.63, 4.0, 8.81], "Sc90": [10.09, -0.31, 5.8], "Sc91": [4.67, 2.43, 9.55], "Sc92": [5.48, 7.33, 7.62], "Sc93": [4.44, 4.57, 6.56], "Sc94": [2.24, 11.23, 10.89], "Sc95": [7.3, 9.84, 7.71], "Sc96": [10.63, 2.53, 4.25], "Sc97": [6.94, 1.9, 6.86], "Sc98": [2.62, 2.8, 1.51], "Sc99": [7.62, 1.66, 3.51], "Sc100": [6.74, 3.82, 1.28], "Sc101": [9.84, 4.16, 1.33], "Sc102": [5.27, 9.84, 4.9], "Sc103": [-0.06, 5.33, 5.59], "Sc104": [-0.33, 1.41, 0.99], "Mg105": [7.99, 7.82, 5.19]}}, "gap_in_hse06_ev": 5.32, "gap_in_r2scan_ev": 4.04, "levels": [{"charges": "0/−1", "above_valence_edge_in_hse06_ev": 1.01, "below_conduction_edge_in_hse06_ev": 4.32, "above_valence_edge_in_r2scan_ev": -0.08, "notes_on_hse06": ["Here a carrier lies mainly on the film's atoms beyond the defect's first neighbours at charge 0, in a trap that the film has anyway or that the defect made."]}], "states_in_hse06": [{"charge": "0", "unpaired_electrons": 1, "carriers": "some trapped elsewhere in the film", "lowest_of_the_charges_tried_at_fermi_levels": "below 1.01 eV", "formation_energy_in_r2scan_ev": 4.6, "bonds_of_the_added_Mg": "O at 1.97, O at 1.98, O at 1.99, O at 2.05, O at 2.17 Å", "atoms_with_most_spin": [{"atom": "O17", "spin": 0.83, "from_the_added_atom_angstrom": 7.5, "bonds": "Sc at 2.19, Sc at 2.22, Sc at 2.32 Å"}, {"atom": "O36", "spin": 0.1, "from_the_added_atom_angstrom": 6.9, "bonds": "Sc at 2.05, Sc at 2.12, Sc at 2.14, Sc at 2.26 Å"}], "other_minima": [{"uncorrected_energy_over_this_in_hse06_ev": 0.51, "unpaired_electrons": 1, "carriers": "on or beside the defect"}, {"uncorrected_energy_over_this_in_hse06_ev": 0.55, "unpaired_electrons": 1}], "unpaired_electrons_tried_in_either_method": [1], "starts": {"HSE06": 4, "r²SCAN": 8}, "largest_force_ev_per_angstrom": 0.012, "relaxed_positions_of_atoms_that_moved_over_0.15_angstrom": {"O15": [8.17, 3.33, 7.69], "O17": [3.29, 1.64, 8.2], "O36": [3.01, 10.28, 9.21], "O53": [2.47, 6.58, 9.69], "O56": [1.54, 8.09, 7.13], "Sc73": [1.86, 3.68, 9.52], "Sc78": [4.26, 10.81, 7.59]}}, {"charge": "−1", "unpaired_electrons": 0, "lowest_of_the_charges_tried_at_fermi_levels": "above 1.01 eV", "formation_energy_in_r2scan_ev": 4.52, "correction_included_in_hse06_ev": 0.18, "bonds_of_the_added_Mg": "O at 1.98, O at 1.98, O at 1.99, O at 2.05, O at 2.18 Å", "unpaired_electrons_tried_in_either_method": [0], "starts": {"HSE06": 2, "r²SCAN": 7}, "largest_force_ev_per_angstrom": 0.01, "relaxed_positions_of_atoms_that_moved_over_0.15_angstrom": {"O15": [8.18, 3.39, 7.65]}}]}